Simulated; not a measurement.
{"formula": "Ta2PtSe4S2", "space_group": "C2/m", "property": "band gap", "method": {"name": "HSE06, without phonons or spin–orbit coupling, but for the values that name the coupling", "program": "dft", "known_error": "In our tests HSE06 closed several narrow gaps, of up to 0.3 eV, and an optical one of 0.75 eV. A zero can also be false where the real crystal has a lower symmetry."}, "notes": ["The calculation keeps the crystal's symmetry, so it could miss a gap that needs orbitals or charges to order, or atoms to pair."], "values": {"band_gap_eV": 0.0, "band_gap_with_spin_orbit_eV": 0.0}, "structure": {"cell": {"a": 12.546, "b": 3.358, "c": 10.329, "beta": 117.07}, "sites": [["Pt", "2a", 0, 0, 0], ["Ta", "4i", 0.3157, 0, 0.7015], ["Se", "4i", 0.0085, 0, 0.2424], ["Se", "4i", 0.2191, 0, 0.1284], ["S", "4i", 0.3314, 0, 0.4589]], "relaxed_in": "r²SCAN+rVV10", "starting_structure": "a calculated one from the Open Quantum Materials Database"}, "ground_state": {"method": "r²SCAN+rVV10", "program": "dft", "energy_above_hull_meV_per_atom": 14, "band_gap_eV": 0.0, "band_gap_with_spin_orbit_eV": 0.0, "magnetic_order": "none"}, "notes_on_the_results": {"notes": ["The valence and conduction bands overlap, by at least 0.35 eV.", "When HSE06 is made self-consistent with spin–orbit coupling, any gap is still under 0.05 eV."]}, "run_times": {"this_property": ["HSE06 single point with band energies (9 atoms, 108 k-points, bands at 10 k-points): 35 s on 16 vCPUs (AMD EPYC).", "HSE06 single point (9 atoms, 108 k-points): 25 s on 16 vCPUs (AMD EPYC).", "HSE06+SOC single point with band energies (9 atoms, 108 k-points, bands at 2 k-points): 2.7 min on 32 vCPUs (AMD EPYC).", "Together these used 1.7 vCPU-hours."]}}